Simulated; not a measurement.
{"formula": "Bi2Te3", "space_group": "C2/m", "property": "point defect", "of": {"defect": "interstitial Bi"}, "method": {"name": "DD-RSH-CAM supercell at one k-point, with the atoms held where r²SCAN+rVV10 left them after a search in PBEsol, and corrected for its size", "program": "VASP 6.6.1, with our DFT code for the band gap and the permittivities, and pydefect 0.10.1 for the correction", "known_error": "This sort of defect wasn't checked systematically, but donors' levels deeper than 0.1 eV were 0.4 eV from measured ones on average, and anion vacancies' 0.2 eV."}, "notes": ["Those differ slightly, which adds to the error of any difference between the runs, and can by itself fail a check.", "Only its likeliest places were calculated, so a lower one may have been missed. Only the nearest neighbours are listed, so longer bonds may be left out.", "A shallow level's depth isn't the hybrid's own, since the model takes its mass and permittivity from the study in r²SCAN.", "The remaining notes are on the crystal's structure and ground state.", "Without spin–orbit coupling, the gap in r²SCAN+rVV10 of a compound of Pb, Bi or Po can be far wider than the real one, as it is in PbTe and Bi₂Te₃.", "With spin–orbit coupling a gap in r²SCAN+rVV10 is usually too narrow, so it needn't be nearer the real one than the gap without."], "caution": "Some of these results are doubtful; see the notes after them.", "values": {"host_band_gap_eV": 0.41, "stable_charges": [3, 1, 0], "further_charges_may_be_stable": true, "transition_levels": [{"charges": "+3/+1", "above_valence_band_eV": 0.38, "below_conduction_band_eV": 0.04}, {"charges": "+1/0", "above_valence_band_eV": 0.41, "below_conduction_band_eV": 0.0, "kind": "shallow donor"}]}, "structure": {"cell": {"a": 15.743, "b": 4.322, "c": 10.221, "beta": 94.42}, "sites": [["Bi", "4i", 0.0225, 0, 0.2891], ["Bi", "4i", 0.2319, 0, 0.6937], ["Te", "4i", 0.1737, 0, 0.1364], ["Te", "4i", 0.3641, 0, 0.5049], ["Te", "4i", 0.4288, 0, 0.1387]], "relaxed_in": "r²SCAN+rVV10", "starting_structure": "a calculated one from the Materials Cloud three-dimensional crystals database, as copied in the data set Massive Atomic Diversity"}, "ground_state": {"method": "r²SCAN+rVV10", "program": "our DFT code", "energy_above_hull_meV_per_atom": 66, "magnetic_order": "none"}, "notes_on_the_results": {"notes": ["From another starting structure this defect rearranged the whole cell, so a lower form exists, its energies are upper limits, and its levels may be wrong.", "Charges from +3 to −1 were calculated, in a supercell of 50 atoms whose images lie 10.2 Å apart. There, at one mean-value k-point, away from Γ, VASP relaxed 22 defect structures with PBEsol, and then, with r²SCAN+rVV10, the best at each charge that the defect held. A relaxation stops, often at its first step in the second functional, once it is predicted to gain under 4 meV more in the first or 8 meV in the second, and that gain is counted. One that runs out of steps may have up to 50 meV left. The size correction (after Kumagai and Oba) uses a static permittivity of 20 to 104 by axis, from our DFT code's perturbation theory with r²SCAN. That functional gives this crystal a direct gap of only 0.52 eV, so the permittivity is a rough one, from a coarse k-mesh that avoids the points of high symmetry.", "VASP then ran DD-RSH-CAM on four of the defect's structures and on the perfect cell, with the atoms held. Those are the states that were stable in r²SCAN or might become so, and the hybrid hasn't tested any other charge. The valence-band top is the perfect cell's highest level, moved by r²SCAN's step from its k-point to the true top, and the gap of 0.4 eV is DD-RSH-CAM's by our DFT code. Spin–orbit coupling is left out, and may narrow that gap by up to about 1 eV. DD-RSH-CAM's share of exact exchange falls from 100% at short range to 4% at long range, which is the inverse of the crystal's electronic permittivity, and is half way between at 0.4 Å.", "As the Fermi level rises through the gap, the defect's charge goes from +3 to +1, then 0. (+3/+1) lies 0.38 eV above the valence-band top and 0.04 eV below the conduction-band bottom. It takes more than one electron at once, but there the charge +2 lies 0.03 eV higher by a hydrogen-like estimate, so near that a negative U isn't shown. (+1/0) is shallow: no deeper state of its electron was found, and a hydrogen-like model with a calculated band mass of 0.15 free-electron masses binds it by under 0.01 eV. No negative state was found to be stable in the gap.", "Counting from the valence-band top, the study from r²SCAN+rVV10's energies, in HSE06's gap of 0.5 eV, has (+3/+1) at 0.44 eV; (+1/0) shallow, under 0.01 eV from the conduction-band bottom by a hydrogen-like model. That puts (+3/+1) 0.10 eV below HSE06's conduction-band bottom.", "At a charge of +3, it has 6 Te at 3.07 to 3.20 Å and 2 Bi at 3.68 Å, and 2 Bi atoms have moved 0.7 Å away from it. At a charge of +1, it has 6 Te at 3.08 to 3.17 Å and 2 Bi at 3.71 Å, and 2 Bi atoms have moved 0.8 Å away from it.", "At a charge of +3, +1 and −1 at least one starting structure didn't settle, or rearranged the whole cell, and is left out. The search stops at a charge of +3, though the defect has more electrons to lose. So a level may be missing where the Fermi level is low.", "The remark that a lower form exists rests on a run at a charge of +5, beyond the charges that were calculated here. So a further charge may be stable, but that doesn't show a lower form at any of these.", "The remaining notes are on the crystal's structure and ground state.", "The crystal lies 66 meV per atom above another structure of this formula, a measured one (COD 9012064) in space group R-3m."]}, "run_times": {"this_property": ["Our DFT code, r²SCAN DFPT permittivity and Born charges with their ground state (10 atoms, 120 k-points, further k-points of its own for the field's response): 3.1 min on 16 vCPUs (AMD EPYC).", "Our DFT code, RPA@r²SCAN dielectric matrix at one q-point with its ground state (10 atoms, 3 k-points, 1,446 empty bands, 150 eV screening cutoff): 52 s on 16 vCPUs (AMD EPYC).", "Our DFT code, DD-RSH-CAM single point (10 atoms, 60 k-points): 3.7 min on 16 vCPUs (AMD EPYC).", "Our DFT code, DD-RSH-CAM's screened stand-in single point with band energies (10 atoms, 60 k-points, bands at 7 k-points): 6.4 min on 16 vCPUs (AMD EPYC).", "Our DFT code, r²SCAN single point, 2 runs (10 atoms): 9 s (36 k-points) and 16 s (120 k-points) on 4 vCPUs (AMD EPYC).", "Our DFT code, r²SCAN single point with band energies, 3 runs (10 atoms, 81 k-points): from 9 s (bands at 47 k-points) to 14 s (bands at 132 k-points) on 16 vCPUs, summing to 35 s.", "Our DFT code, r²SCAN single point with band energies, 2 runs (10 atoms): 14 s (60 k-points, bands at 4 k-points) and 16 s (81 k-points, bands at 20 k-points) on 4 vCPUs (AMD EPYC).", "Our DFT code, HSE06 single point with band energies (10 atoms, 60 k-points, bands at 8 k-points): 5.0 min on 16 vCPUs (Intel Xeon).", "Our DFT code, r²SCAN DFPT permittivity and Born charges with their ground state (10 atoms, 30 k-points): 2.4 min on 16 vCPUs (AMD EPYC).", "Our DFT code, r²SCAN DFPT Γ-point phonons with their ground state (10 atoms, 30 k-points): 7.5 min on 16 vCPUs (AMD EPYC).", "pydefect, finite-size charge corrections, 28 runs: 2 to 3 s each on 4 vCPUs, summing to 77 s.", "Its runs, timed or not, include those on the perfect crystal, and the semilocal search for the defect's structures."]}}